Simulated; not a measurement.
{"step": "CH3CH2CHC* → CH3CHCHC* + H*", "face": "Pt(111)", "about": "Part of a network of reactions for the thermal atomic layer deposition of Pt on itself. The slab was cut from the crystal at rev-vdW-DF2's lattice (a = 3.954 Å), and is 6.8 Å thick, with its lowest 50% of atoms held. In rev-vdW-DF2's tests of this slab with Cl, CO and an adatom, a finer k-mesh than the energies' moved an energy of adsorption by up to 0.02 eV (1.5%), a wider cell (where the site was the same) by 0.03 eV (1.7%), and more held layers by 0.04 eV (2.7%), where the percentages are of those energies' mean size.", "method": "Plane-wave PAW DFT in our DFT code. rev-vdW-DF2 made the structures and vibrations, from starts that learned potentials proposed, and r²SCAN+rVV10, optB88-vdW and RPBE are single points on those structures. optB88-vdW is close kin to rev-vdW-DF2, so their agreement shows little, and RPBE has no dispersion, so it binds large fragments too weakly. A star marks what is adsorbed. Each fragment is alone in its cell on a clean face, where a film that grows is crowded and rough. Energies are electronic, with no zero-point energy unless they say so. The slab is Pt76, with its lowest 38 atoms held, in a cell of 1.29 nm² by 25 Å, with a dipole correction. Its k-mesh is 2×2 shifted for structures and 3×3 shifted for energies, which are extrapolated from a Gaussian smearing of 0.2 eV. Each energy had a search for lower electronic states. rev-vdW-DF2's also tested for a magnet, and the other methods have spin only where it found one. Wavenumbers are with the slab held still, so by the reduced mass the stretch of a bond to one of its atoms is too low, by up to about half where that atom is much the lighter. Reactants and products are each at their lowest found, and apart, from runs that aren't among those timed here. Atoms count as bonded within 1.22 times the sum of their covalent radii plus 0.1 Å, and hollows of different stacking aren't told apart.", "search": "The learned potential PET-MAD began 18 scans and 40 guesses with the bonds half made, and refined the lowest, which it also tried at 24 other places. Another learned potential climbed from 32 copies of the lowest tops. DFT tried 4 of the lowest paths, and a lower one may exist. Moves between sites and conformers are taken to be faster than the step. One calculator jumped between all these structures, which is the likely cause of any warning on its trajectory's energy.", "known_errors": ["Against 15 barriers of small molecules on Ru, Rh, Ir and NiAl, derived from measurements (three are those of functionals that match molecular beams, one of them RPBE), the mean absolute error was 0.41 eV (46% of the mean size) in rev-vdW-DF2, 0.50 (55%) in r²SCAN+rVV10, 0.35 (39%) in optB88-vdW and 0.16 (18%) in RPBE. On average rev-vdW-DF2 put the 7 from the gas 0.56 eV (77%) too low, the 5 splittings on the surface 0.29 eV (31%) too low and the 3 recombinations 0.28 eV (22%) too high. In rev-vdW-DF2, 29 differences between them of over 0.2 eV (0.87 on average) were 58% off, and 86% had the right sign. So rev-vdW-DF2 missed our pass mark (0.2 eV and 25%, with differences under 50% off and 85% right in sign). RPBE met it. Trends between faces are barely tested. No measured case had a halogen, a precursor or a large ligand, or was on Mo or a silicide.", "A random 162 steps were searched again on PET-MAD alone, about three times as hard and from another seed. In rev-vdW-DF2 its top was over 0.1 eV lower (about 14% of a typical barrier) in 24, and that much higher in 11. Only 10 of the lower ones were converged saddles that lead to the products, and those were at most 0.5 eV lower.", "As a test of the program alone, VASP made r²SCAN+rVV10 single points on the same structures for 1099 steps of smaller fragments without spin. Its barriers differed from our DFT code's by a mean 0.004 eV (0.6% of their mean size), and by at most 0.03."], "outcome": "The top is a saddle that was converged on DFT's forces, with a negative curvature along its mode. DFT relaxations from its two sides gave the structures before and after it. Those could stop at 0.05 eV/Å, so either may be a shelf and no true minimum.", "top_above_the_reactants_eV": {"rev-vdW-DF2": 0.84, "r²SCAN+rVV10": 0.91, "optB88-vdW": 0.86, "RPBE": 0.85, "range": "0.07 eV, 8% of their mean size (0.07 eV without RPBE)"}, "reaction_energy_eV": {"rev-vdW-DF2": 0.07, "r²SCAN+rVV10": -0.05, "optB88-vdW": 0.18, "RPBE": 0.34, "range": "0.39 eV, 244% of their mean size (0.23 eV without RPBE)", "signs": "differ"}, "rates": {"about": "By transition-state theory, at kT/h over the highest in free energy of the top and the two sides, with no tunnelling, diffusion or count of equivalent paths. Where two fragments meet, a constant is per site, and is to be multiplied by both coverages. The adsorbate's atoms vibrate harmonically on a rigid slab, with imaginary modes and those under 50 cm⁻¹ raised to that, which understates the entropy of what is loosely bound.", "°C": [200, 300, 400], "forward": {"rev-vdW-DF2_zero_point_change_to_the_top_eV": -0.18, "rev-vdW-DF2_prefactor_over_the_top_at_300_°C_per_s": "1.0e+13", "log10_rate_constant_per_s": {"rev-vdW-DF2": [5.9, 7.2, 8.2], "r²SCAN+rVV10": [5.1, 6.6, 7.6], "optB88-vdW": [5.7, 7.1, 8.0], "RPBE": [5.8, 7.2, 8.1], "range": [0.8, 0.6, 0.6], "range_without_RPBE": [0.8, 0.6, 0.6]}}, "backward": {"rev-vdW-DF2_zero_point_change_to_the_top_eV": -0.01, "rev-vdW-DF2_prefactor_over_the_top_at_300_°C_per_s": "5.0e+13", "log10_rate_constant_per_s": {"rev-vdW-DF2": [5.5, 7.0, 8.1], "r²SCAN+rVV10": [3.4, 5.3, 6.6], "optB88-vdW": [6.5, 7.9, 8.8], "RPBE": [8.4, 9.4, 10.1], "range": [5.0, 4.1, 3.5], "range_without_RPBE": [3.1, 2.6, 2.2]}}}, "in_rev-vdW-DF2": {"apart": {"CH3CH2CHC*": "C to 3 Pt; C to 1 Pt", "CH3CHCHC*": "C to 3 Pt; C to 1 Pt (×2)", "H*": "H to 3 Pt"}, "along_the_path": {"before": {"eV_against_the_top_on_the_structures_mesh": -0.85, "parting_C4–H6_Å": 1.11, "bonded": "C to 3 Pt; C to 1 Pt"}, "top": {"eV_against_the_top_on_the_structures_mesh": 0.0, "parting_C4–H6_Å": 1.67, "bonded": "C to 3 Pt; C to 1 Pt; H to 1 Pt"}, "after": {"eV_against_the_top_on_the_structures_mesh": -0.57, "parting_C4–H6_Å": 3.56, "bonded": "C to 3 Pt; H to 1 Pt"}}, "at_the_top": {"bonds_to_the_slab_Å": {"C1–Pt(s)": [1.98, 1.98, 2.09], "C2–Pt(s)": [2.5], "H6–Pt(s)": [1.64]}, "own_bonds_Å": {"C1–C2": 1.43, "C2–C4": 1.41, "C4–C7": 1.5}, "bader_charge_e": 0.03, "bader_charges_e": {"C1": -0.24, "C2": -0.01, "C4": -0.03, "C7": 0.04}, "work_function_eV": {"clean": 5.95, "with_it": 5.08}, "d_band_centre_of_the_bonded_atoms_when_clean_eV": -2.18, "largest_move_of_a_slab_atom_Å": 0.18, "wavenumbers_cm-1": "591i 43 136 148 213 231 306 330 421 507 622 653 774 872 916 973 1087 1157 1184 1264 1354 1388 1419 1441 1556 2923 2992 3025 3030 3043", "structure_Å": "C1 0.00 0.00 1.18; C2 -0.63 0.52 2.35; H3 -0.22 1.44 2.79; C4 -1.75 -0.09 2.94; H5 -1.84 -1.18 2.82; H6 -2.86 -0.09 1.68; C7 -2.48 0.54 4.08; H8 -3.53 0.20 4.12; H9 -2.01 0.26 5.03; H10 -2.48 1.64 4.00; Pt(s) -0.61 -1.52 0.07; Pt(s) -1.01 1.45 0.05; Pt(s) 1.69 0.24 0.16; Pt(s) -3.23 -0.30 0.10"}}, "run_times": ["a search for a fragment's poses with the learned potential PET-MAD (86 atoms): 606 s on 16 vCPUs (AMD EPYC).", "a search for a step's saddles with the learned potential PET-MAD (86 atoms): 1,454 s on 16 vCPUs (Intel Xeon).", "rev-vdW-DF2 search for a saddle and its ends in our DFT code, with the learned potential PET-MAD choosing the steps, 2 runs (86 atoms): 749 to 1,471 s each on 16 vCPUs (AMD EPYC).", "rev-vdW-DF2 relaxation of a slab in our DFT code (76 atoms): 85 s on 16 vCPUs (Intel Xeon).", "rev-vdW-DF2 single point on a slab in our DFT code, with a search for lower electronic states, 3 runs (76 to 86 atoms): 26 to 613 s each on 16 vCPUs (AMD EPYC).", "r²SCAN+rVV10 single point on a slab in our DFT code, with a search for lower electronic states, 2 runs (76 to 86 atoms): 201 to 470 s each on 16 vCPUs (AMD EPYC, Intel Xeon).", "optB88-vdW single point on a slab in our DFT code, with a search for lower electronic states, 2 runs (76 to 86 atoms): 106 to 266 s each on 16 vCPUs (AMD EPYC, Intel Xeon).", "RPBE single point on a slab in our DFT code, with a search for lower electronic states, 2 runs (76 to 86 atoms): 88 to 232 s each on 16 vCPUs (Intel Xeon).", "searches for saddles and their ends with a learned potential, and not DFT (86 atoms): 14 s on one shared H100.", "rev-vdW-DF2 force constants of an adsorbate by finite differences in our DFT code, 2 runs (86 atoms): 812 to 1,002 s each on 16 vCPUs (AMD EPYC)."]}